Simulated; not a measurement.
{"formula": "Cm2TeI2", "space_group": "R-3m", "property": "Bader charges", "method": {"name": "r²SCAN+rVV10, with Bader's analysis of the density", "program": "our DFT code", "known_error": "In our tests on over 100 crystals, our DFT code's and VASP's mean charges of an element differed by 0.01 e in the median, and by about 0.3 e at most, in perchlorates, where our DFT code's match a calculation with all the electrons."}, "notes": ["A Bader charge is not an oxidation state: in a salt it's usually smaller, and in an alloy it also counts how the atoms share the space.", "Our own script averages the atoms' charges, and gives any maximum of the density on a bond between two like atoms of a non-metal or metalloid to those atoms.", "Electrons between the atoms, as in an electride, count as an atom's unless the density has a maximum there.", "The values leave out spin–orbit coupling.", "The remaining notes are on the crystal's structure and ground state.", "Nearly all the compounds of Cm from which the hull is built are copies of like elements' compounds, so a missing competing phase is likelier than usual.", "Without a U, r²SCAN+rVV10 can turn an insulating oxide or halide with moments into a metal."], "caution": "The crystal's structure or ground state is in some doubt; see the notes after the results.", "structure": {"cell": {"a": 4.357, "c": 32.071}, "sites": [["Cm", "6c", 0, 0, 0.3867], ["Te", "3a", 0, 0, 0], ["I", "6c", 0, 0, 0.2189]], "relaxed_in": "r²SCAN+rVV10", "starting_structure": "a calculated one, made by putting other elements into a structure from the Materials Project or the Crystallography Open Database, with its cell estimated from like compounds, by learned potentials and a fit to DFT's volumes"}, "values": {"mean_charges_e": {"Cm": 1.42, "Te": -1.49, "I": -0.68}, "mean_basin_volumes_Å3": {"Cm": 22.7, "Te": 36.8, "I": 46.6}}, "ground_state": {"method": "r²SCAN+rVV10", "program": "our DFT code", "energy_above_hull_meV_per_atom": 23, "magnetic_order": "antiferromagnetic"}, "notes_on_the_results": {"notes": ["The remaining notes are on the crystal's structure and ground state.", "In its magnetic order, a distortion strains the crystal by up to 0.8% and shifts atoms by up to 0.01 Å, which is averaged out in the structure that is given.", "r²SCAN+rVV10 can choose the wrong magnetic order in a metal."]}, "run_times": {"this_property": ["Our DFT code, r²SCAN+rVV10 single point with Bader charges (10 atoms, 280 k-points, spin-polarised): 63 s on 16 vCPUs (Intel Xeon)."]}}